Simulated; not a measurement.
{"material": "amorphous SiO₂/largely crystalline HfO₂ with an oxide layer of 75% B and 25% Ag", "family": "dipole layers between amorphous silica and largely crystalline hafnia", "design": {"dopant": "Ag", "codopant": "B", "share": 75}, "added_cations_1e14_per_cm2": {"Ag": 1.81, "B": 5.44}, "method": "Learned potentials made this structure. NEP89 quenched the two films, and PET-MAD relaxed them, and then, with every mass set to 25 u, melted the middle of the stack at 5000 K, held it at 3200 K for 4.5 ps, cooled it to 1400 K in 9 ps and then to 100 K, and relaxed it. r²SCAN at 500 eV (PAW, Γ point, dipole correction) then relaxed it for up to 12 steps, towards 0.12 eV/Å. Atoms tagged 0 stayed where the potentials put them, and those tagged 2 moved as one body. The undoped stacks' and crystalline oxides' values were calculated beforehand in the DFT code, with the same PAW files. A threshold shift is the vacuum step of a blank, which is the same stack with a layer of HfO₂, less this stack's.", "check_against_measurements": "This method missed its check: for six elements, differences between mean shifts were 0.32 V off, where 0.25 was allowed and predicting no change gives 0.44. That supports a large change's direction, and not its size. The other quantities are unchecked. No measured shift was compared for Ag. No measured shift was compared for B.", "limits": "There is no silicon channel, gate metal or fixed charge, and the layer was put at the interface by hand. The potentials have no explicit long-range electrostatics. PET-MAD's energies favour large dipoles more than r²SCAN's do, so it probably exaggerates differences between layers. The slab's free faces can set its gap. The melt's height is fixed by an assumed volume for each oxide, which the added thickness mostly repeats.", "note": "This is one small glass. Its step scatters from glass to glass by 0.6 to 1.2 V, depending on the layer, so only the mean of many is a prediction. A state's shares are as the DFT code divides it among the atoms, and another division would give other shares.", "zero_of_the_shifts": "The blank only adds HfO₂ to HfO₂, which should shift nothing, yet its vacuum step lies 0.26 ± 0.05 V from that of the stack with no layer, for an unknown cause. So the zero of these shifts is unsure by about that much, and those from the blank were mostly more negative than the measured ones.", "threshold_shift_of_all_cells_V": {"mean": -0.613, "standard_error": 0.095, "cells": 127, "mean_from_the_stack_with_no_layer": -0.352}, "r2SCAN": {"vacuum_step_hafnia_less_silica_eV": -1.769, "slab_gap_eV": 1.956, "highest_filled_state_shares": {"O": 0.43, "Si": 0.01, "Hf": 0.0, "B": 0.02, "Ag": 0.53}, "lowest_empty_state_shares": {"O": 0.39, "Si": 0.0, "Hf": 0.61, "B": 0.0, "Ag": 0.0}, "threshold_shift_V": 0.763, "largest_force_left_eV_per_angstrom": 0.11, "dopants": {"Ag": {"effective_coordination_number": 3.92, "oxygen_bond_angstrom": 2.385, "share_of_its_oxygens_on_Si": 0.5, "share_of_its_oxygens_on_Hf": 0.6}, "B": {"effective_coordination_number": 2.95, "oxygen_bond_angstrom": 1.367, "share_of_its_oxygens_on_Si": 0.59, "share_of_its_oxygens_on_Hf": 0.29}}, "Si_O_Si_bridges": 42, "oxygens_on_one_Si": 12, "O_O_bonds": 0}, "structure_from_the_learned_potentials": {"cell_angstrom": [10.5, 10.5, 29.0], "elements": "O Si O Si O O O O O O Si O Si O O O O Si O Si O O O Si O O Si O O O O Si Si Si O O Si O Si O O O O O O O Si Si Si O Si O Si Si O Si O O O O Si O Si Si O O O O O O Si O O Hf O O Hf Hf Hf Hf O Hf O O Hf O Hf Hf Hf Hf O Hf O O O Hf O O Hf Hf O O O O O O O O O O O Hf Hf O O O O O Hf O Hf Hf O Hf Hf O O O Hf O O O O O O O Hf O O O O O O O O B O O O O O B O B B B B O O O Ag Ag", "tags": "011100111010010010100100011001100000111000110001110100000111101111111011211212222112122221111221122112222122121211212221211211122221121111121211111111111111111111", "positions_angstrom": [[3.092, 1.121, 7.768], [4.403, 9.342, 15.152], [5.284, 5.986, 10.007], [6.94, 0.072, 10.757], [2.183, 6.984, 5.977], [3.866, 6.94, 8.017], [1.878, 2.394, 9.614], [10.42, 8.406, 9.936], [0.593, 3.795, 11.346], [9.058, 6.115, 8.686], [2.346, 9.448, 13.254], [5.565, 9.463, 7.61], [1.804, 0.98, 8.734], [1.261, 10.386, 13.947], [3.583, 2.873, 5.954], [0.832, 9.074, 6.615], [8.468, 4.019, 10.572], [8.568, 6.41, 7.176], [1.876, 8.58, 11.921], [7.041, 9.083, 8.171], [3.903, 4.361, 8.251], [2.494, 10.074, 17.952], [1.005, 6.893, 8.288], [4.42, 4.039, 6.737], [9.868, 6.897, 6.286], [4.419, 5.803, 12.501], [1.058, 9.298, 10.684], [9.535, 0.22, 5.607], [8.294, 2.97, 8.237], [9.826, 1.218, 13.36], [1.968, 10.106, 9.599], [8.001, 0.454, 6.14], [0.483, 0.132, 6.342], [3.167, 1.306, 6.163], [6.786, 10.088, 5.402], [8.024, 4.979, 6.553], [4.222, 4.141, 12.622], [9.123, 5.104, 12.805], [9.743, 4.681, 11.359], [7.524, 7.674, 7.418], [7.779, 2.079, 5.961], [0.487, 0.898, 7.789], [7.028, 9.259, 9.773], [9.471, 1.768, 10.514], [7.997, 10.326, 7.669], [5.934, 3.531, 6.943], [3.774, 6.914, 6.373], [8.259, 2.589, 9.813], [2.049, 3.7, 10.603], [3.111, 8.582, 14.453], [7.532, 3.424, 6.885], [5.665, 3.919, 11.83], [3.947, 5.738, 9.124], [5.308, 9.598, 6.013], [4.627, 8.132, 5.661], [0.841, 7.464, 6.765], [4.285, 0.281, 5.595], [0.29, 10.426, 11.466], [1.676, 3.052, 14.989], [10.368, 6.053, 10.778], [9.541, 0.814, 11.826], [4.343, 5.45, 5.909], [10.329, 6.866, 9.419], [5.739, 5.549, 11.511], [6.997, 1.554, 10.049], [4.116, 3.78, 14.176], [3.074, 3.363, 11.818], [2.639, 5.19, 10.063], [8.146, 10.458, 11.83], [1.712, 0.873, 5.53], [3.134, 3.567, 15.451], [5.578, 10.451, 11.582], [3.737, 3.123, 21.591], [9.024, 10.054, 19.44], [5.954, 1.271, 16.325], [8.938, 8.369, 23.546], [1.186, 8.411, 18.365], [10.234, 3.118, 23.174], [2.323, 8.37, 22.073], [4.986, 3.118, 23.175], [6.458, 10.118, 21.784], [6.884, 4.892, 17.922], [7.352, 7.792, 15.99], [8.987, 6.617, 21.588], [1.16, 1.164, 18.051], [8.937, 1.371, 23.546], [10.234, 6.618, 23.174], [10.236, 10.117, 23.175], [7.572, 1.368, 22.07], [1.476, 5.1, 17.832], [10.349, 8.36, 19.864], [3.716, 3.006, 19.396], [5.45, 9.551, 13.829], [8.986, 10.117, 21.588], [3.689, 8.371, 23.549], [6.645, 8.204, 17.893], [5.007, 8.614, 16.434], [3.688, 4.875, 23.55], [2.322, 4.871, 22.074], [3.923, 6.814, 19.443], [2.547, 8.399, 19.992], [0.879, 4.868, 23.596], [3.688, 1.372, 23.548], [8.938, 4.87, 23.547], [1.209, 6.62, 21.785], [5.502, 6.319, 18.371], [8.988, 3.119, 21.587], [6.131, 8.368, 23.594], [8.042, 3.107, 17.878], [6.46, 3.118, 21.785], [9.666, 9.723, 14.732], [4.986, 10.118, 23.175], [6.668, 1.582, 18.158], [7.811, 8.359, 19.876], [6.13, 1.368, 23.597], [2.086, 3.062, 18.209], [1.209, 3.119, 21.787], [1.209, 10.12, 21.786], [7.573, 4.868, 22.07], [10.291, 1.458, 19.474], [2.321, 1.37, 22.074], [9.329, 6.577, 19.492], [0.17, 6.747, 17.882], [7.572, 8.369, 22.071], [3.783, 10.123, 19.506], [2.974, 4.938, 19.771], [7.806, 1.388, 19.945], [3.737, 10.12, 21.59], [4.985, 6.618, 23.174], [6.458, 6.618, 21.783], [3.738, 6.621, 21.59], [7.871, 4.838, 19.919], [10.415, 9.952, 17.919], [0.88, 8.369, 23.598], [0.266, 4.249, 16.507], [0.26, 1.871, 16.465], [9.223, 3.176, 19.538], [2.547, 1.32, 19.97], [5.492, 3.51, 18.531], [0.88, 1.368, 23.598], [10.482, 4.744, 19.42], [6.13, 4.867, 23.596], [4.962, 1.179, 19.149], [7.999, 6.615, 18.06], [2.645, 6.914, 17.946], [7.353, 6.571, 15.393], [6.844, 5.425, 15.983], [7.794, 6.553, 14.1], [7.163, 6.176, 11.889], [5.06, 8.622, 19.246], [3.545, 10.391, 12.662], [8.026, 5.903, 12.955], [7.473, 10.133, 18.026], [4.871, 10.134, 12.681], [4.641, 1.364, 16.029], [0.666, 3.07, 15.95], [10.389, 0.103, 14.077], [3.94, 2.491, 16.372], [3.916, 0.353, 15.484], [2.974, 4.892, 16.354], [7.643, 9.549, 14.396], [4.42, 6.444, 15.636]]}, "structure_after_r2SCAN": {"cell_angstrom": [10.5, 10.5, 29.0], "elements": "O Si O Si O O O O O O Si O Si O O O O Si O Si O O O Si O O Si O O O O Si Si Si O O Si O Si O O O O O O O Si Si Si O Si O Si Si O Si O O O O Si O Si Si O O O O O O Si O O Hf O O Hf Hf Hf Hf O Hf O O Hf O Hf Hf Hf Hf O Hf O O O Hf O O Hf Hf O O O O O O O O O O O Hf Hf O O O O O Hf O Hf Hf O Hf Hf O O O Hf O O O O O O O Hf O O O O O O O O B O O O O O B O B B B B O O O Ag Ag", "tags": "011100111010010010100100011001100000111000110001110100000111101111111011211212222112122221111221122112222122121211212221211211122221121111121211111111111111111111", "positions_angstrom": [[3.092, 1.121, 7.768], [4.177, 9.528, 15.03], [5.237, 5.949, 10.092], [6.896, 0.117, 10.732], [2.183, 6.984, 5.977], [3.866, 6.94, 8.017], [1.859, 2.387, 9.613], [10.328, 8.454, 9.828], [0.526, 3.85, 11.267], [9.058, 6.115, 8.686], [2.216, 9.438, 13.106], [5.565, 9.463, 7.61], [1.804, 0.98, 8.734], [1.115, 10.3, 13.841], [3.583, 2.873, 5.954], [0.832, 9.074, 6.615], [8.389, 4.087, 10.559], [8.568, 6.41, 7.176], [1.751, 8.535, 11.809], [7.041, 9.083, 8.171], [3.903, 4.361, 8.251], [2.071, 10.308, 17.776], [1.005, 6.893, 8.288], [4.42, 4.039, 6.737], [9.868, 6.897, 6.286], [4.281, 5.766, 12.572], [0.98, 9.312, 10.587], [9.535, 0.22, 5.607], [8.294, 2.97, 8.237], [9.813, 1.287, 13.287], [1.965, 10.078, 9.544], [8.001, 0.454, 6.14], [0.483, 0.132, 6.342], [3.167, 1.306, 6.163], [6.786, 10.088, 5.402], [8.024, 4.979, 6.553], [4.09, 4.106, 12.696], [9.085, 5.112, 12.806], [9.682, 4.739, 11.343], [7.524, 7.674, 7.418], [7.779, 2.079, 5.961], [0.487, 0.898, 7.789], [6.991, 9.287, 9.768], [9.435, 1.847, 10.5], [7.997, 10.326, 7.669], [5.934, 3.531, 6.943], [3.774, 6.914, 6.373], [8.214, 2.64, 9.815], [2.0, 3.71, 10.584], [3.025, 8.593, 14.295], [7.532, 3.424, 6.885], [5.555, 3.885, 11.951], [3.947, 5.738, 9.124], [5.308, 9.598, 6.013], [4.627, 8.132, 5.661], [0.841, 7.464, 6.765], [4.285, 0.281, 5.595], [0.254, 10.477, 11.346], [1.307, 3.358, 14.767], [10.302, 6.136, 10.802], [9.514, 0.854, 11.774], [4.343, 5.45, 5.909], [10.308, 6.887, 9.406], [5.634, 5.513, 11.621], [6.95, 1.605, 10.028], [3.902, 3.736, 14.25], [2.97, 3.354, 11.84], [2.616, 5.186, 10.041], [8.124, 10.506, 11.771], [1.712, 0.873, 5.53], [2.752, 3.687, 15.403], [5.519, 10.526, 11.536], [3.302, 3.354, 21.425], [8.588, 10.299, 19.271], [5.426, 1.534, 16.215], [8.502, 8.6, 23.38], [0.737, 8.653, 18.18], [9.799, 3.349, 23.008], [1.888, 8.602, 21.907], [4.551, 3.35, 23.009], [6.023, 10.35, 21.618], [6.414, 5.092, 17.778], [6.778, 7.889, 15.8], [8.551, 6.849, 21.422], [0.736, 1.404, 17.864], [8.502, 1.602, 23.38], [9.799, 6.849, 23.008], [9.8, 10.349, 23.009], [7.136, 1.6, 21.904], [1.029, 5.34, 17.658], [9.906, 8.605, 19.689], [3.241, 3.233, 19.226], [5.303, 9.75, 13.804], [8.551, 10.348, 21.422], [3.253, 8.602, 23.383], [6.198, 8.409, 17.731], [4.628, 8.959, 16.441], [3.253, 5.106, 23.384], [1.887, 5.103, 21.908], [3.473, 7.05, 19.266], [2.091, 8.633, 19.82], [0.443, 5.1, 23.43], [3.253, 1.603, 23.382], [8.503, 5.101, 23.38], [0.774, 6.852, 21.619], [5.063, 6.547, 18.224], [8.553, 3.35, 21.421], [5.696, 8.599, 23.428], [7.585, 3.321, 17.73], [6.024, 3.349, 21.619], [9.543, 10.009, 14.919], [4.55, 10.349, 23.009], [6.209, 1.798, 18.015], [7.386, 8.57, 19.712], [5.695, 1.599, 23.43], [1.536, 3.335, 18.151], [0.774, 3.35, 21.62], [0.774, 10.352, 21.62], [7.137, 5.1, 21.904], [9.843, 1.711, 19.283], [1.886, 1.601, 21.908], [8.877, 6.818, 19.317], [-0.272, 6.984, 17.732], [7.136, 8.6, 21.905], [3.35, 10.34, 19.335], [2.548, 5.176, 19.628], [7.362, 1.623, 19.794], [3.302, 10.351, 21.424], [4.55, 6.849, 23.008], [6.023, 6.849, 21.617], [3.302, 6.853, 21.424], [7.413, 5.069, 19.763], [9.979, 10.215, 17.78], [0.445, 8.6, 23.432], [-0.121, 4.527, 16.278], [-0.073, 2.146, 16.253], [8.778, 3.409, 19.374], [2.098, 1.533, 19.796], [5.016, 3.726, 18.36], [0.445, 1.599, 23.432], [10.019, 4.982, 19.244], [5.695, 5.099, 23.43], [4.532, 1.404, 19.046], [7.57, 6.81, 17.866], [2.214, 7.157, 17.756], [6.986, 6.65, 15.306], [6.314, 5.546, 15.837], [7.866, 6.445, 14.278], [7.022, 6.147, 12.088], [4.626, 8.833, 19.14], [3.411, 10.372, 12.481], [7.984, 5.875, 13.074], [7.038, 10.362, 17.878], [4.755, 10.22, 12.597], [4.113, 1.496, 15.923], [0.285, 3.349, 15.719], [10.285, 0.182, 14.087], [3.255, 2.479, 16.405], [3.52, 0.5, 15.231], [2.652, 5.014, 16.312], [7.488, 9.9, 14.519], [4.027, 6.607, 15.418]]}, "run_times": ["melt and quench of 2 cells with the learned potential PET-MAD, 64 runs (162 atoms): 2,825 to 5,617 s each on 4 vCPUs (AMD EPYC, Intel Xeon).", "r²SCAN relaxation, 127 runs (162 atoms): 125 to 1,172 s each on 16 vCPUs (AMD EPYC, Intel Xeon).", "HSE06 single point, 4 runs (162 atoms): 470 to 717 s each on 16 vCPUs (AMD EPYC, Intel Xeon)."]}